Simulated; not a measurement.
{"material": "amorphous Y₄₇Hf₃₂Sc₂₁ oxide", "family": "amorphous high-κ oxides", "design": {"base": "Y", "second": "Sc", "second_percent": 21, "third": "Hf", "third_percent": 32, "fourth": null, "fourth_percent": 0, "nitrogen": 0}, "nominal_atomic_percent": {"Hf": 12.03, "O": 62.41, "Sc": 7.89, "Y": 17.67}, "method": "One cell of this glass, which learned potentials quenched from the melt and DFT then relaxed. One cell's values scatter about the glass's. Springs kept the hot anions from pairing. So fast a quench leaves more disorder than a real glass has, and the composition may really crystallise or unmix. VASP then calculated the cells in r²SCAN+rVV10 at one k-point, without spin. A cell counts as relaxed if no force is over 0.15 eV/Å. A learned potential proposes how the ions follow a strain or a field, and directions in which it slides are pinned. That can leave one cell's modulus a fifth too high. The moduli are Voigt's averages, an upper bound. Neighbours are counted within 1.32 times the cation's usual distance to its three nearest anions, and their means are over the cations. The mean bond length averages each kind of bond's median. The formation energy is from the elements' crystals and molecules, whose runs had their own cutoff and k-meshes, with no correction. The electrons' responses are plain r²SCAN's. The spectrum is of independent electrons on a finer mesh, with the empty bands raised by HSE06's shift. Tauc's line is fitted where α is 30,000 to 200,000 per cm, and no gap is given where it ends well below the cells' lowest transitions. The index is at 633 nm, from ε∞ in a finite field, with that spectrum's dispersion.", "check_against_measurements": {"summary": "Against measurements on dense films and bulk glasses of oxides and oxynitrides, this method's mean error, and its root-mean-square error in a change, were: density 1% low and 5% (45 cases); Young's modulus 18% low and 21% (29 cases); index 1% high and 3% (34 cases); dielectric constant κ 3% low and 37% (76 cases); Tauc gap 13% low and 23% (31 cases, and 1 with no value). Over amorphous materials of all sorts, they were 1% high and 2% for 50 bond lengths, and 1% high and 13% for 53 coordination numbers. No formation energy or thermal conductivity was compared.", "properties": {"density": {"bar": "met", "least_change_taken_as_resolved": "12%"}, "Young's modulus": {"bar": "missed, with an error in a change of 21% (23% among films), against a bar of 11% and 64% for predicting no change", "least_change_taken_as_resolved": "26%"}, "refractive index": {"bar": "missed, with an error in a change of 4.1% among films, against a bar of 3.5% and 19% for predicting no change", "least_change_taken_as_resolved": "7%"}, "dielectric constant κ": {"bar": "missed, with an error in a change of 37% (45% among films), against a bar of 15% and 90% for predicting no change", "least_change_taken_as_resolved": "57%"}, "Tauc gap": {"bar": "missed, with an error in a change of 23%, against a bar of 9% and 39% for predicting no change", "least_change_taken_as_resolved": "26%"}, "mean bond length": {"bar": "missed, with an error in a change of 2.7% among films, against a bar of 2% and 22% for predicting no change", "least_change_taken_as_resolved": "4%"}, "mean coordination number": {"bar": "missed, with an error in a change of 13% (15% among films), against a bar of 10% and 69% for predicting no change", "least_change_taken_as_resolved": "17%"}}}, "atoms_in_the_cell": {"Hf": 12, "O": 63, "Sc": 8, "Y": 18}, "density_g_per_cm3": 6.383, "youngs_modulus_gpa": 140.005, "mean_coordination": 6.263, "mean_bond_length_angstrom": 2.204, "formation_energy_ev_per_atom": -3.797, "static_dielectric_constant": 18.279, "refractive_index": 2.044, "tauc_gap_ev": 5.397, "bulk_modulus_gpa": 124.584, "shear_modulus_gpa": 53.327, "electronic_dielectric_constant": 4.054, "hse06_gap_between_levels_at_gamma_ev": 5.126, "failures": [], "structure_from_the_learned_potential": {"cubic_cell_side_angstrom": 11.052, "positions_angstrom": {"Hf": [[8.542, 1.02, 7.636], [7.265, 10.13, 5.277], [2.457, 5.981, 6.018], [2.872, 3.866, 9.188], [3.563, 9.056, 7.039], [8.094, 4.924, 4.859], [5.697, 5.899, 7.937], [4.753, 4.907, 3.887], [2.266, 0.023, 1.716], [8.562, 4.384, 7.978], [2.705, 7.727, 3.102], [5.533, 7.626, 5.028]], "O": [[4.05, 0.1, 0.601], [2.322, 6.905, 1.234], [4.826, 1.328, 8.079], [9.644, 4.535, 6.235], [1.806, 2.066, 8.296], [3.291, 1.302, 3.042], [4.615, 5.77, 5.822], [6.445, 3.628, 4.466], [4.016, 2.605, 10.377], [0.525, 0.755, 2.755], [3.486, 5.503, 10.312], [7.485, 6.197, 1.25], [3.192, 7.929, 5.253], [9.106, 0.908, 2.448], [7.568, 1.021, 9.353], [9.053, 9.686, 4.14], [7.511, 8.14, 5.484], [6.274, 0.738, 2.153], [0.623, 1.653, 5.45], [4.609, 8.21, 0.615], [10.459, 0.316, 8.055], [5.195, 9.588, 5.654], [9.128, 3.583, 3.56], [1.629, 0.796, 11.017], [4.634, 6.929, 3.14], [0.569, 6.697, 6.033], [7.321, 2.735, 7.297], [7.089, 4.692, 9.357], [10.673, 5.384, 1.456], [2.676, 7.336, 7.818], [1.08, 9.499, 1.449], [5.838, 7.047, 9.583], [7.296, 5.519, 6.767], [7.556, 10.287, 7.296], [0.238, 10.016, 5.584], [1.325, 3.741, 10.473], [6.642, 6.09, 4.05], [10.01, 10.886, 10.741], [1.825, 10.036, 8.334], [3.019, 10.863, 5.986], [5.33, 7.769, 7.184], [3.446, 9.688, 2.895], [6.808, 9.942, 0.028], [4.286, 9.542, 8.944], [10.157, 8.378, 7.879], [3.838, 3.274, 4.812], [9.278, 6.438, 4.192], [9.747, 2.75, 8.323], [0.69, 7.515, 3.342], [4.36, 4.349, 1.936], [6.299, 9.158, 3.369], [0.806, 7.923, 10.045], [6.726, 2.772, 0.439], [8.61, 0.885, 5.451], [9.415, 8.632, 1.494], [2.603, 5.731, 3.865], [1.76, 4.883, 7.778], [9.742, 5.419, 9.276], [1.105, 3.489, 2.698], [9.67, 2.721, 0.424], [4.656, 4.145, 8.025], [1.385, 4.225, 5.302], [5.961, 0.824, 4.94]], "Sc": [[10.338, 0.244, 4.462], [10.384, 2.573, 2.256], [5.429, 9.825, 1.485], [2.052, 2.566, 4.194], [10.305, 10.373, 1.587], [1.2, 0.189, 6.818], [4.225, 10.875, 4.382], [10.952, 9.673, 9.157]], "Y": [[0.056, 1.866, 9.982], [7.882, 0.825, 0.431], [7.991, 7.755, 2.89], [0.394, 3.297, 6.908], [5.415, 6.22, 0.66], [8.798, 4.8, 0.218], [4.798, 2.165, 1.376], [2.139, 4.74, 1.15], [0.174, 5.416, 3.842], [3.103, 7.769, 10.121], [0.323, 6.634, 8.346], [0.139, 7.478, 1.11], [10.048, 8.208, 5.619], [6.407, 9.194, 9.07], [7.476, 1.848, 3.664], [5.258, 2.48, 6.304], [6.064, 2.69, 9.361], [3.326, 0.526, 9.476]]}}, "structure_relaxed_by_dft": {"cubic_cell_side_angstrom": 10.995, "positions_angstrom": {"Hf": [[8.509, 1.032, 7.59], [7.241, 10.093, 5.264], [2.454, 5.948, 5.994], [2.842, 3.824, 9.133], [3.56, 9.024, 6.995], [8.043, 4.925, 4.835], [5.618, 5.869, 7.897], [4.723, 4.888, 3.867], [2.258, 0.01, 1.707], [8.498, 4.389, 7.933], [2.673, 7.695, 3.073], [5.505, 7.604, 4.987]], "O": [[4.041, 0.098, 0.592], [2.299, 6.85, 1.217], [4.832, 1.293, 8.048], [9.607, 4.569, 6.212], [1.812, 2.048, 8.233], [3.3, 1.299, 3.013], [4.588, 5.74, 5.801], [6.409, 3.621, 4.434], [3.996, 2.585, 10.335], [0.557, 0.739, 2.755], [3.453, 5.456, 10.243], [7.424, 6.173, 1.243], [3.191, 7.906, 5.212], [9.092, 0.917, 2.447], [7.56, 1.045, 9.32], [9.008, 9.654, 4.08], [7.489, 8.095, 5.44], [6.252, 0.728, 2.145], [0.588, 1.647, 5.426], [4.558, 8.17, 0.641], [10.421, 0.332, 8.024], [5.184, 9.567, 5.651], [9.105, 3.581, 3.554], [1.613, 0.769, 10.951], [4.601, 6.889, 3.098], [0.572, 6.662, 5.988], [7.281, 2.738, 7.254], [7.018, 4.694, 9.313], [10.614, 5.288, 1.47], [2.702, 7.276, 7.767], [1.09, 9.41, 1.438], [5.732, 7.015, 9.549], [7.226, 5.506, 6.728], [7.535, 10.234, 7.272], [0.25, 9.964, 5.55], [1.288, 3.696, 10.41], [6.596, 6.07, 4.018], [9.966, 10.813, 10.699], [1.83, 9.961, 8.277], [3.023, 10.853, 5.94], [5.318, 7.741, 7.139], [3.431, 9.64, 2.885], [6.793, 9.877, 0.035], [4.271, 9.486, 8.904], [10.088, 8.341, 7.829], [3.821, 3.253, 4.782], [9.218, 6.419, 4.147], [9.682, 2.757, 8.283], [0.66, 7.473, 3.32], [4.33, 4.321, 1.923], [6.231, 9.127, 3.375], [0.793, 7.873, 9.981], [6.731, 2.818, 0.474], [8.581, 0.898, 5.431], [9.355, 8.573, 1.456], [2.585, 5.71, 3.851], [1.739, 4.86, 7.741], [9.665, 5.407, 9.253], [1.129, 3.445, 2.691], [9.597, 2.674, 0.411], [4.613, 4.089, 7.964], [1.406, 4.181, 5.283], [5.96, 0.832, 4.91]], "Sc": [[10.295, 0.259, 4.431], [10.341, 2.59, 2.229], [5.395, 9.776, 1.474], [2.044, 2.517, 4.183], [10.263, 10.291, 1.599], [1.205, 0.195, 6.785], [4.239, 10.825, 4.343], [10.898, 9.614, 9.12]], "Y": [[0.033, 1.837, 9.921], [7.867, 0.816, 0.438], [7.932, 7.728, 2.861], [0.376, 3.285, 6.874], [5.348, 6.17, 0.688], [8.671, 4.73, 0.219], [4.777, 2.157, 1.381], [2.114, 4.692, 1.139], [0.164, 5.37, 3.845], [3.095, 7.729, 10.056], [0.294, 6.582, 8.296], [0.112, 7.389, 1.089], [10.002, 8.165, 5.561], [6.394, 9.119, 9.024], [7.452, 1.864, 3.635], [5.224, 2.468, 6.277], [6.037, 2.679, 9.323], [3.318, 0.509, 9.427]]}}, "run_times": ["melt and quench on the learned potential PET-MAD-S 1.6 (with VASP's single points, to correct its pressure), 6 runs (101 to 104 atoms): 7,435 to 10,806 s each on 4 vCPUs (AMD EPYC).", "r²SCAN+rVV10 relaxation in VASP, 6 runs (101 to 104 atoms): 522 to 2,285 s each on 16 vCPUs (AMD EPYC, Intel Xeon).", "r²SCAN response to a field in VASP, 4 runs (101 atoms): 1,221 to 2,786 s each on 16 vCPUs (AMD EPYC, Intel Xeon).", "r²SCAN+rVV10 force constants in VASP, 4 runs (101 atoms): 720 to 1,327 s each on 16 vCPUs (AMD EPYC, Intel Xeon).", "r²SCAN+rVV10 elastic constants in VASP, 6 runs (101 to 104 atoms): 1,027 to 1,600 s each on 16 vCPUs (AMD EPYC, Intel Xeon).", "HSE06 levels in VASP, 4 runs (101 atoms): 280 to 375 s each on 16 vCPUs (AMD EPYC, Intel Xeon).", "r²SCAN optical spectrum in VASP, 4 runs (101 atoms): 731 to 1,189 s each on 16 vCPUs (AMD EPYC, Intel Xeon)."]}